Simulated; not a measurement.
{"formula": "SrMg8Zn4", "space_group": "I4/mmm", "property": "relaxed structure and formation energy", "method": {"name": "r²SCAN", "program": "dft", "known_error": "On alloys and other crystals with few anions or none in our tests, it missed measured formation enthalpies by 0.05 eV per atom and volumes by 1.5% on average. Its competing phases and elements may have used one too. Put on one zero, their energies agreed within 0.13 meV per atom in nine of ten, but about one magnetic run in fifty ended in another state."}, "notes": ["A learned potential took the relaxation's first steps, and DFT finished it. No distortion of lower symmetry was looked for, except any that an order of spins or orbitals brings, so the crystal may be unstable against one.", "The hull is built from a list of measured and predicted phases of these elements, in the same method. Most of those were relaxed by a learned potential and then loosely by DFT, which in a few left the potential's cell as it was.", "The states at the Fermi level are averaged over about 0.1 eV.", "A label such as Mg1 counts that element's sites, in the structure's order.", "The formation energy is relative to fcc Sr (ferromagnetic in r²SCAN, unlike the real metal; the moments lower that metal by about 8 meV per Sr atom), hcp Mg and hcp Zn.", "Our list of phases has no other structure of this formula, so none was compared."], "values": {"formation_energy_eV_per_atom": -0.117, "energy_above_hull_meV_per_atom": 5, "cohesive_energy_eV_per_atom": 1.76, "band_gap_eV": 0.0, "states_at_fermi_level_per_eV_per_atom": 0.34, "unenhanced_sommerfeld_coefficient_mJ_per_K2_per_mol_of_atoms": 0.79, "density_g_per_cm3": 3.35, "volume_Å3_per_atom": 20.75, "magnetic_order": "none", "dimensions_of_bonding": 3, "is_polar": false, "nearest_neighbours_Å": {"Zn–Zn": 2.76, "Mg–Zn": 2.85, "Mg–Mg": 2.97, "Sr–Mg": 3.45}, "neighbours": {"Sr": "12 Mg (4 at 3.45 and 8 at 3.50 Å) and 8 Zn at 3.76 Å", "Mg1": "9 Mg at 2.97 to 3.47 Å, 4 Zn at 3.00 Å and 1 Sr at 3.45 Å", "Mg2": "4 Zn at 2.85 Å, 6 Mg (4 at 3.05 and 2 at 3.16 Å) and 2 Sr at 3.50 Å [distorted icosahedron]", "Zn": "2 Zn at 2.76 Å, 8 Mg (4 at 2.85 and 4 at 3.00 Å) and 2 Sr at 3.76 Å [icosahedron]"}, "lowest_mixture_of_other_formulas": [{"formula": "SrMg9Zn2", "space_group": "I4_1/amd", "share_of_atoms": 0.729, "formation_energy_eV_per_atom": -0.096, "structure_is_from": "Alexandria"}, {"formula": "MgZn2", "space_group": "P6_3/mmc", "share_of_atoms": 0.158, "formation_energy_eV_per_atom": -0.165, "structure_is_from": "the Materials Project"}, {"formula": "SrMgZn5", "space_group": "Pnma", "share_of_atoms": 0.113, "formation_energy_eV_per_atom": -0.232, "structure_is_by_analogy": true}], "energy_above_that_mixture_meV_per_atom": 5}, "structure": {"cell": {"a": 9.88, "c": 5.527}, "sites": [["Sr", "2a", 0, 0, 0], ["Mg", "8i", 0.3496, 0, 0], ["Mg", "8j", 0.282, 0.5, 0], ["Zn", "8f", 0.25, 0.25, 0.25]], "relaxed_in": "r²SCAN", "before_relaxation": {"source": "a calculated one from the Alexandria database", "space_group": "I4/mmm", "cell": {"a": 9.897, "c": 5.651}, "sites": [["Sr", "2a", 0, 0, 0], ["Mg", "8i", 0.3495, 0, 0], ["Mg", "8j", 0.2811, 0.5, 0], ["Zn", "8f", 0.25, 0.25, 0.25]]}}, "notes_on_the_results": {"notes": ["The relaxed crystal is itself among the listed phases, one from Alexandria.", "No lower state came from starting with parallel spins."]}, "run_times": {"relaxation_and_ground_state": ["The learned potential PET-MAD, first guess at the structure, which DFT may not use (13 atoms): 14 s on 4 vCPUs (AMD EPYC).", "r²SCAN single point, 5 runs (13 atoms): from 13 s (160 k-points, light settings) to 23 s (320 k-points) on 4 vCPUs (AMD EPYC), summing to 96 s.", "r²SCAN relaxation (13 atoms, 160 k-points, 4 steps): 10 s on 16 vCPUs (AMD EPYC).", "r²SCAN single point with band energies (13 atoms, 160 k-points, bands at 84 k-points): 10 s on 16 vCPUs (AMD EPYC).", "Together these used 13 vCPU-minutes."]}}